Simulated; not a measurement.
{"formula": "Li5Ce5Si4N12", "space_group": "P-4b2", "property": "relaxed structure and formation energy", "method": {"name": "r²SCAN", "program": "dft", "known_error": "On compounds other than oxides and halides in our tests, it missed measured formation enthalpies by 0.06 eV per atom and volumes by 1.6% on average. Its competing phases and elements may have used any of our builds. Put on one zero, their energies agreed within 0.13 meV per atom in nine of ten, but about one magnetic run in fifty ended in another state."}, "notes": ["A learned potential took the relaxation's first steps, and DFT finished it. No distortion of lower symmetry was looked for, except any that an order of spins or orbitals brings, so the crystal may be unstable against one.", "The hull is built from a list of measured and predicted phases of these elements, in the same method. Most of those were relaxed by a learned potential and then loosely by DFT, which in a few left the potential's cell as it was.", "A label such as Li1 counts that element's sites, in the structure's order.", "The formation energy is relative to bcc Li, fcc Ce, diamond Si and N₂ molecules.", "Our list of phases has no other structure of this formula, so none was compared.", "r²SCAN leaves the 4f electron of trivalent Ce at the Fermi level, which can make an insulator a metal. A partly filled 4f shell has several states in r²SCAN, and a calculation can end in one that is up to 0.1 eV per atom above the lowest.", "Beside the open 4f shell of trivalent Ce, Eu or Yb, the gap in r²SCAN usually opens at the 4f levels, and was 4 to 8 times too narrow in our tests on five oxides.", "r²SCAN can choose the wrong magnetic order, or give one to a crystal that really has none.", "The moment on Ce is the spin alone, without the orbital moment, which opposes the spin and is usually larger."], "caution": "Some of these results are doubtful; see the notes after them.", "values": {"formation_energy_eV_per_atom": -1.378, "energy_above_hull_meV_per_atom": 11, "cohesive_energy_eV_per_atom": 5.37, "band_gap_eV": 0.39, "gap_is_direct": true, "least_direct_gap_eV": 0.39, "density_g_per_cm3": 5.08, "volume_Å3_per_atom": 12.77, "magnetic_order": "ferromagnetic", "kind_of_order_is_decided_in_this_method": false, "net_moment_μB_per_formula_unit": 5.0, "dimensions_of_bonding": 3, "is_polar": false, "nearest_neighbours_Å": {"Si–N": 1.72, "Li–N": 2.03, "Ce–N": 2.47}, "neighbours": {"Li1": "4 N at 2.16 Å, 4 Li at 2.71 Å and 2 Ce at 2.77 Å", "Li2": "4 N (1 at 2.03, 2 at 2.16 and 1 at 2.23 Å) and 1 Li at 2.16 Å [LiN₄, with angles of 77 to 150°]", "Ce1": "6 N (4 at 2.50 and 2 at 2.66 Å), 2 Li at 2.77 Å and 4 Si at 3.17 Å", "Ce2": "7 N at 2.47 to 2.97 Å, 3 Li (1 at 2.99, 1 at 3.15 and 1 at 3.24 Å), 4 Si at 3.01 to 3.24 Å and 3 Ce (2 at 3.66 and 1 at 3.69 Å)", "Si": "4 N at 1.72 to 1.76 Å, 2 Li at 2.66 and 3.11 Å, 5 Ce at 3.01 to 3.24 Å and 1 Si at 3.24 Å [SiN₄ tetrahedron, angles 102 to 116°]", "N1": "2 Si at 1.75 Å (136° apart), 2 Li at 2.23 Å and 2 Ce at 2.57 Å", "N2": "2 Si at 1.73 Å (180° apart) and 3 Ce (1 at 2.66 and 2 at 2.68 Å)", "N3": "1 Si at 1.72 Å, 3 Li (1 at 2.03 and 2 at 2.16 Å) and 2 Ce at 2.50 and 2.57 Å", "N4": "1 Si at 1.76 Å, 1 Li at 2.16 Å and 4 Ce (2 at 2.47, 1 at 2.59 and 1 at 2.97 Å)"}, "lowest_mixture_of_other_formulas": [{"formula": "CeN", "space_group": "Fm-3m", "share_of_atoms": 0.385, "formation_energy_eV_per_atom": -1.7, "structure_is_from": "the Materials Project"}, {"formula": "Li2SiN2", "space_group": "I-42d", "share_of_atoms": 0.385, "formation_energy_eV_per_atom": -1.118, "structure_is_from": "our own calculations"}, {"formula": "LiSi2N3", "space_group": "Cmc2_1", "share_of_atoms": 0.231, "formation_energy_eV_per_atom": -1.322, "structure_is_from": "the Materials Project"}], "energy_above_that_mixture_meV_per_atom": 11}, "structure": {"cell": {"a": 10.942, "c": 5.546}, "sites": [["Li", "2c", 0, 0.5, 0], ["Li", "8i", 0.114, 0.2929, 0.1455], ["Ce", "2d", 0, 0.5, 0.5], ["Ce", "8i", 0.1183, 0.8796, 0.2686], ["Si", "8i", 0.1104, 0.7323, 0.7625], ["N", "4g", 0.2133, 0.7133, 0], ["N", "4h", 0.1718, 0.6718, 0.5], ["N", "8i", 0.0316, 0.333, 0.8013], ["N", "8i", 0.1054, 0.8926, 0.7339]], "relaxed_in": "r²SCAN", "before_relaxation": {"source": "a calculated one from the Materials Project", "space_group": "P-4b2", "cell": {"a": 10.924, "c": 5.558}, "sites": [["Li", "2c", 0, 0.5, 0], ["Li", "8i", 0.1119, 0.2926, 0.1477], ["Ce", "2d", 0, 0.5, 0.5], ["Ce", "8i", 0.1172, 0.8794, 0.2707], ["Si", "8i", 0.1097, 0.7333, 0.7622], ["N", "4g", 0.2139, 0.7139, 0], ["N", "4h", 0.176, 0.676, 0.5], ["N", "8i", 0.0326, 0.3338, 0.7959], ["N", "8i", 0.1036, 0.8948, 0.7369]]}}, "notes_on_the_results": {"notes": ["The lowest orders that were compared lie within 1 meV per magnetic atom of each other, so in this method the crystal would order only below about 10 K, if at all, unless other pairs of spins couple more strongly.", "Through its 4 N, Li1 shares edges with 4 Li and 2 Ce, and corners with 4 Ce and 4 Si. Through its 4 N, Li2 shares faces with 1 Li and 1 Ce, edges with 1 Li, 1 Ce and 1 Si, and corners with 5 Ce and 3 Si. Through its 6 N, Ce1 shares edges with 2 Li and 4 Si, and corners with 8 Li and 8 Ce (Ce–N–Ce 117 to 128°). Through its 7 N, Ce2 shares a face with 1 Li, edges with 1 Li, 5 Ce and 4 Si, and corners with 4 Li, 6 Ce and 1 Si. Through its 4 N, Si shares edges with 1 Li and 5 Ce, and corners with 4 Li, 1 Ce and 2 Si (Si–N–Si 136 to 180°).", "The relaxed crystal is itself among the listed phases, one from the Materials Project, and the Materials Project or the COD lists a sample in its space group.", "The magnetic order is undecided, since the lowest states are too close to rank with confidence.", "The band gap is direct, at M. Both edges of the gap belong to the majority spin. The valence bands are as high at Γ, to within 0.01 eV."]}, "run_times": {"relaxation_and_ground_state": ["The learned potential PET-MAD, first guess at the structure, which DFT may not use (52 atoms): 18 s on 4 vCPUs (AMD EPYC).", "r²SCAN single point, 33 runs (spin-polarised): from 2.7 min to 28 min (both of those: 52 atoms, 32 k-points, light settings) on 16 vCPUs, summing to 8.5 h.", "r²SCAN single point, 5 runs (104 atoms, spin-polarised): from 18 min to 2.0 h (both of those: 16 k-points, light settings) on 32 vCPUs, summing to 4.3 h.", "r²SCAN relaxation, with its SCF unconverged, 2 runs (52 atoms, 32 k-points, spin-polarised): 5.9 to 6.4 min each on 16 vCPUs (AMD EPYC).", "r²SCAN relaxation, 2 runs (52 atoms, 32 k-points, spin-polarised): 18 min (2 steps) and 44 min (10 steps) on 16 vCPUs (AMD EPYC).", "r²SCAN single point (52 atoms, 32 k-points, light settings): 43 s on 4 vCPUs (AMD EPYC).", "r²SCAN single point, 47 runs (52 atoms, spin-polarised): from 44 s (32 k-points, light settings) to 3.9 min (72 k-points) on 16 vCPUs, summing to 65 min.", "r²SCAN single point, with its SCF unconverged, 9 runs (spin-polarised): from 5.9 min (52 atoms, 32 k-points, light settings) to 27 min (104 atoms, 36 k-points) on 16 vCPUs, summing to 1.7 h.", "r²SCAN single point with band energies, 2 runs (52 atoms, 72 k-points, spin-polarised): 14 min (bands at 46 k-points) and 20 min (bands at 11 k-points) on 16 vCPUs (AMD EPYC).", "Together these used 346 vCPU-hours."]}}